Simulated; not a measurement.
{"step": "ZrCl4* + AlH2* → AlH2Cl* + ZrCl3*", "face": "D0₂₃-ZrAl₃(110)", "about": "Part of a network of reactions for the thermal atomic layer deposition of ZrAl3 on itself. The slab was cut from the crystal at rev-vdW-DF2's lattice (a = 4.007, c = 17.296 Å), and is 8.6 Å thick, with its lowest 57% of atoms held and Al outermost. In rev-vdW-DF2 it had the lowest surface energy of 26 endings of 5 low-index faces that aren't polar, each in its smallest cell, at chemical potentials midway between those of the film's equilibria with its two neighbouring solids. In rev-vdW-DF2's tests of this slab with Cl, CO and an adatom, a finer k-mesh than the energies' moved an energy of adsorption by up to 0.03 eV (1.9%), a wider cell (where the site was the same) by 0.01 eV (0.7%), and more held layers by 0.05 eV (3.6%), where the percentages are of those energies' mean size. The film is taken to be this form of the crystal, though it may grow in another, or be amorphous.", "method": "Plane-wave PAW DFT in our DFT code. rev-vdW-DF2 made the structures and vibrations, from starts that learned potentials proposed, and r²SCAN+rVV10, optB88-vdW and RPBE are single points on those structures. optB88-vdW is close kin to rev-vdW-DF2, so their agreement shows little, and RPBE has no dispersion, so it binds large fragments too weakly. A star marks what is adsorbed. Each fragment is alone in its cell on a clean face, where a film that grows is crowded and rough. Energies are electronic, with no zero-point energy unless they say so. The slab is Al66Zr18, with its lowest 48 atoms held, in a cell of 1.47 nm² by 25 Å, with a dipole correction. Its k-mesh is 2×2 shifted for structures and 3×3 shifted for energies, which are extrapolated from a Gaussian smearing of 0.2 eV. Each energy had a search for lower electronic states. rev-vdW-DF2's also tested for a magnet, and the other methods have spin only where it found one. Wavenumbers are with the slab held still, so by the reduced mass the stretch of a bond to one of its atoms is too low, by up to about half where that atom is much the lighter. Reactants and products are each at their lowest found, and apart, from runs that aren't among those timed here. For a metal complex that any cycle doses, a whole silane, H2, O2, O3 and N2O, that is only among the forms in which it lands from the gas. Atoms count as bonded within 1.22 times the sum of their covalent radii plus 0.1 Å, and hollows of different stacking aren't told apart.", "search": "The learned potential PET-MAD began 18 scans and 40 guesses with the bonds half made, and refined the lowest, which it also tried at 24 other places. Another learned potential climbed from 32 copies of the lowest tops. DFT tried 3 of the lowest paths, and a lower one may exist. Moves between sites and conformers are taken to be faster than the step. One calculator jumped between all these structures, which is the likely cause of any warning on its trajectory's energy.", "known_errors": ["Against 15 barriers of small molecules on Ru, Rh, Ir and NiAl, derived from measurements (three are those of functionals that match molecular beams, one of them RPBE), the mean absolute error was 0.41 eV (46% of the mean size) in rev-vdW-DF2, 0.50 (55%) in r²SCAN+rVV10, 0.35 (39%) in optB88-vdW and 0.16 (18%) in RPBE. On average rev-vdW-DF2 put the 7 from the gas 0.56 eV (77%) too low, the 5 splittings on the surface 0.29 eV (31%) too low and the 3 recombinations 0.28 eV (22%) too high. In rev-vdW-DF2, 29 differences between them of over 0.2 eV (0.87 on average) were 58% off, and 86% had the right sign. So rev-vdW-DF2 missed our pass mark (0.2 eV and 25%, with differences under 50% off and 85% right in sign). RPBE met it. Trends between faces are barely tested. No measured case had a halogen, a precursor or a large ligand, or was on Mo or a silicide.", "In all 26 whole reactions that were checked against tabulated enthalpies (of metal halides, carbonyls and RuO₄), all four methods put the way from the gaseous precursor to the film too far uphill, by a mean 1.6 to 1.9 eV a molecule (47% to 57% of the mean size). Their spread doesn't show this error, and how it's shared among the steps is unknown.", "A random 162 steps were searched again on PET-MAD alone, about three times as hard and from another seed. In rev-vdW-DF2 its top was over 0.1 eV lower (about 14% of a typical barrier) in 24, and that much higher in 11. Only 10 of the lower ones were converged saddles that lead to the products, and those were at most 0.5 eV lower.", "As a test of the program alone, VASP made r²SCAN+rVV10 single points on the same structures for 1099 steps of smaller fragments without spin. Its barriers differed from our DFT code's by a mean 0.004 eV (0.6% of their mean size), and by at most 0.03."], "outcome": "The top is a saddle that was converged on DFT's forces, with a negative curvature along its mode. DFT relaxations from its two sides gave the structures before and after it. Those could stop at 0.05 eV/Å, so either may be a shelf and no true minimum.", "top_above_the_reactants_eV": {"rev-vdW-DF2": 0.49, "r²SCAN+rVV10": 0.51, "optB88-vdW": 0.48, "RPBE": 0.48, "range": "0.03 eV, 6% of their mean size (0.03 eV without RPBE)"}, "reaction_energy_eV": {"rev-vdW-DF2": 0.33, "r²SCAN+rVV10": 0.34, "optB88-vdW": 0.32, "RPBE": 0.15, "range": "0.19 eV, 67% of their mean size (0.02 eV without RPBE)", "signs": "agree"}, "rates": {"about": "By transition-state theory, at kT/h over the highest in free energy of the top and the two sides, with no tunnelling, diffusion or count of equivalent paths. Where two fragments meet, a constant is per site, and is to be multiplied by both coverages. The adsorbate's atoms vibrate harmonically on a rigid slab, with imaginary modes and those under 50 cm⁻¹ raised to that, which understates the entropy of what is loosely bound.", "°C": [200, 300, 400], "forward": {"rev-vdW-DF2_zero_point_change_to_the_top_eV": -0.01, "rev-vdW-DF2_prefactor_over_the_top_at_300_°C_per_s": "4.6e+12", "log10_rate_constant_per_s": {"rev-vdW-DF2": [7.5, 8.4, 9.0], "r²SCAN+rVV10": [7.3, 8.2, 8.9], "optB88-vdW": [7.6, 8.5, 9.1], "RPBE": [7.6, 8.5, 9.1], "range": [0.3, 0.3, 0.2], "range_without_RPBE": [0.3, 0.3, 0.2]}}, "backward": {"rev-vdW-DF2_zero_point_change_to_the_top_eV": -0.03, "rev-vdW-DF2_prefactor_over_the_top_at_300_°C_per_s": "1.4e+12", "log10_rate_constant_per_s": {"rev-vdW-DF2": [10.8, 11.0, 11.2], "r²SCAN+rVV10": [10.7, 11.0, 11.2], "optB88-vdW": [10.7, 11.0, 11.2], "RPBE": [8.9, 9.5, 9.9], "range": [1.9, 1.5, 1.3], "range_without_RPBE": [0.1, 0.0, 0.0]}}}, "in_rev-vdW-DF2": {"apart": {"ZrCl4*": "Zr to 4 Al and 1 Zr; Cl to 1 Al (×4)", "AlH2*": "Al to 3 Al and 1 Zr; H to 1 Al", "AlH2Cl*": "Al to 2 Al and 1 Zr; H to 1 Al (×2)", "ZrCl3*": "Zr to 4 Al and 1 Zr; Cl to 1 Al (×3)"}, "along_the_path": {"before": {"eV_against_the_top_on_the_structures_mesh": -0.22, "parting_Zr1–Cl5_Å": 2.51, "forming_Cl5–Al6_Å": 3.28, "bonded": "Zr to 4 Al and 1 Zr; Cl to 1 Al (×4); Al to 2 Al and 1 Zr; H to 1 Al (×2)"}, "top": {"eV_against_the_top_on_the_structures_mesh": 0.0, "parting_Zr1–Cl5_Å": 3.26, "forming_Cl5–Al6_Å": 2.29, "bonded": "Zr to 4 Al and 1 Zr; Cl to 1 Al (×3); Al to 3 Al and 1 Zr; H to 1 Al (×2)"}, "after": {"eV_against_the_top_on_the_structures_mesh": -0.09, "parting_Zr1–Cl5_Å": 4.52, "forming_Cl5–Al6_Å": 2.15, "bonded": "Zr to 4 Al and 1 Zr; Cl to 1 Al (×3); Al to 2 Al and 1 Zr; H to 1 Al (×2)"}}, "at_the_top": {"bonds_to_the_slab_Å": {"Zr1–Zr(s)": [3.02], "Zr1–Al(s)": [3.07, 3.1, 3.17, 3.24], "Cl2–Al(s)": [2.62], "Cl3–Al(s)": [2.45], "Cl4–Al(s)": [2.42], "Al6–Al(s)": [2.64, 2.72, 3.07], "Al6–Zr(s)": [2.79], "H7–Al(s)": [1.89], "H8–Al(s)": [1.79]}, "own_bonds_Å": {"Zr1–Cl2": 2.45, "Zr1–Cl3": 2.49, "Zr1–Cl4": 2.51, "Cl5–Al6": 2.29, "Al6–H7": 1.76, "Al6–H8": 1.77}, "bader_charge_e": -1.95, "bader_charges_e": {"Zr1": 1.46, "Cl2": -0.71, "Cl3": -0.75, "Cl4": -0.75, "Cl5": -0.82, "Al6": 1.26, "H7": -0.8, "H8": -0.83}, "work_function_eV": {"clean": 4.21, "with_it": 4.43}, "d_band_centre_of_the_bonded_atoms_when_clean_eV": 1.24, "largest_move_of_a_slab_atom_Å": 0.13, "wavenumbers_cm-1": "45i 51 53 64 73 102 103 114 134 139 149 170 197 211 263 279 317 359 544 630 781 1118 1228 1250", "structure_Å": "Zr1 0.00 0.00 1.58; Cl2 -2.29 -0.30 2.39; Cl3 2.40 -0.11 2.24; Cl4 -0.09 2.38 2.39; Cl5 0.49 -3.07 2.54; Al6 1.28 -4.79 1.24; H7 1.15 -6.46 1.77; H8 2.98 -4.88 1.72; Zr(s) -0.14 0.33 -1.42; Al(s) -0.68 2.78 0.08; Al(s) -2.65 0.76 0.02; Al(s) 2.53 -0.21 -0.21; Al(s) 0.48 -2.31 -0.38; Zr(s) 1.07 -4.83 -1.55; Al(s) 3.61 -5.25 0.09; Al(s) 1.55 -7.24 0.10"}}, "run_times": ["a search for a fragment's poses with the learned potential PET-MAD (89 atoms): 1,298 s on 16 vCPUs (Intel Xeon).", "a search for a step's saddles with the learned potential PET-MAD (92 atoms): 2,510 s on 16 vCPUs (Intel Xeon).", "rev-vdW-DF2 search for a saddle and its ends in our DFT code, with the learned potential PET-MAD choosing the steps (92 atoms): 1,924 s on 16 vCPUs (Intel Xeon).", "rev-vdW-DF2 relaxation of a slab in our DFT code (84 atoms): 34 s on 16 vCPUs (Intel Xeon).", "rev-vdW-DF2 single point on a slab in our DFT code, with a search for lower electronic states, 3 runs (84 to 92 atoms): 63 to 331 s each on 16 vCPUs (AMD EPYC, Intel Xeon).", "r²SCAN+rVV10 single point on a slab in our DFT code, with a search for lower electronic states, 2 runs (84 to 92 atoms): 99 to 131 s each on 16 vCPUs (AMD EPYC).", "optB88-vdW single point on a slab in our DFT code, with a search for lower electronic states, 2 runs (84 to 92 atoms): 56 to 58 s each on 16 vCPUs (AMD EPYC, Intel Xeon).", "RPBE single point on a slab in our DFT code, with a search for lower electronic states, 2 runs (84 to 92 atoms): 30 to 31 s each on 16 vCPUs (AMD EPYC).", "searches for saddles and their ends with a learned potential, and not DFT (92 atoms): 31 s on one shared H100.", "rev-vdW-DF2 force constants of an adsorbate by finite differences in our DFT code, 2 runs (92 atoms): 338 to 686 s each on 16 vCPUs (AMD EPYC, Intel Xeon)."]}